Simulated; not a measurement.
{"formula": "Sc2Ni9Zn", "space_group": "P4/mmm", "property": "magnetic ground state among collinear orders", "method": {"name": "r²SCAN", "program": "dft", "known_error": "On metals of V to Ni other than oxides and halides in our tests, it told rightly whether a magnet has a net moment or is an antiferromagnet in 82 of 96, made strong magnets' net moments 14% too large on average, and gave moments to 13 of 22 that have no magnetic order. Its competing phases and elements may have used any of our builds. Put on one zero, their energies agreed within 0.13 meV per atom in nine of ten, but about one magnetic run in fifty ended in another state."}, "notes": ["The moments are spins alone, and a site's is that within a sphere whose radius is about 0.4 of its atom's shortest bond.", "A label such as Ni1 counts that element's sites, in the structure's order.", "Moments that are too large can reverse the polarisation's sign, as they do in iron.", "In our tests r²SCAN made most magnetic metals' net moments too large, a few by over half. A weak moment can be several times too large, and even a large one may not be real."], "caution": "Some of these results are doubtful; see the notes after them.", "structure": {"cell": {"a": 3.65, "c": 10.751}, "sites": [["Sc", "2g", 0, 0, 0.3276], ["Ni", "1c", 0.5, 0.5, 0], ["Ni", "2e", 0, 0.5, 0.5], ["Ni", "2h", 0.5, 0.5, 0.3291], ["Ni", "4i", 0, 0.5, 0.1553], ["Zn", "1a", 0, 0, 0]], "relaxed_in": "r²SCAN", "starting_structure": "a calculated one from the Alexandria database"}, "values": {"magnetic_order": "ferromagnetic", "kind_of_order_is_decided_in_this_method": true, "net_moment_μB_per_formula_unit": 2.68, "magnetisation_T": 0.22, "site_moments_μB": {"Sc": -0.09, "Ni1": 0.57, "Ni2": 0.3, "Ni3": 0.3, "Ni4": 0.42}, "spin_polarisation_at_fermi_level_percent": -66, "list_of_orders": [{"order": "parallel spins", "energy_meV_per_magnetic_atom": 0}, {"order": "no moments", "energy_meV_per_magnetic_atom": 31}]}, "ground_state": {"method": "r²SCAN", "program": "dft", "energy_above_hull_meV_per_atom": 52}, "notes_on_the_results": {"notes": ["By their coarse meshes of k-points, the list's energies can be several meV off.", "The polarisation is averaged over about 0.1 eV, and is negative since it favours the minority spin.", "This is the lowest state found from 11 collinear starts. The list's distances and energies, per Ni, are from rougher runs with fewer k-points, on the structure relaxed from parallel spins. With the full k-points, and relaxed only where that promised a gain, the best other state lies 31 meV per Ni higher."]}}